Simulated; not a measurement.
{"formula": "CuSO4·5H2O", "space_group": "P-1", "property": "relaxed structure and ground state", "method": {"name": "RPBE", "program": "dft", "in_general": "The crystal is relaxed with density functional theory in a plane-wave PAW code, using RPBE, a GGA functional, with spin. DFT starts from a learned potential's guess (PET-MAD or PET-OMat) where that lies near the starting structure, and from the starting structure too where the guess goes far. A few collinear magnetic orders are tried wherever a moment survives, and the relaxation keeps the starting symmetry unless such an order lowers it. All this is at 0 K, for perfectly ordered crystals, without zero-point energy, spin–orbit coupling, a Hubbard U or long-range dispersion forces."}, "caution": "Some of these results are doubtful; see the notes after them.", "values": {"volume_Å3_per_atom": 11.28, "density_g_per_cm3": 1.75, "formation_energy_eV_per_atom": -0.922, "band_gap_eV": 0.66, "least_direct_gap_eV": 0.66, "magnetic_order": "ferromagnetic", "net_spin_moment_μB_per_formula_unit": 1.0, "largest_atomic_spin_moment_μB": 0.69}, "structure": {"cell": {"a": 6.139, "b": 6.466, "c": 12.475, "alpha": 87.8, "beta": 83.94, "gamma": 74.12}, "sites": [["Cu", "1a", 0, 0, 0], ["Cu", "1g", 0, 0.5, 0.5], ["H", "2i", 0.0065, 0.3202, 0.6838], ["H", "2i", 0.1275, 0.2511, 0.1163], ["H", "2i", 0.1433, 0.7136, 0.8505], ["H", "2i", 0.2719, 0.7508, 0.4912], ["H", "2i", 0.2477, 0.668, 0.6143], ["H", "2i", 0.3824, 0.7756, 0.3171], ["H", "2i", 0.2678, 0.2477, 0.6276], ["H", "2i", 0.3866, -0.004, 0.3656], ["H", "2i", 0.2969, 0.1957, 0.9276], ["H", "2i", 0.3943, 0.9523, 0.8833], ["S", "2i", 0.4082, 0.3749, 0.2436], ["O", "2i", 0.0196, 0.7484, 0.9124], ["O", "2i", 0.1724, 0.6972, 0.547], ["O", "2i", 0.1034, 0.2819, 0.6153], ["O", "2i", 0.2742, 0.6031, 0.2272], ["O", "2i", 0.2505, 0.0739, 0.9042], ["O", "2i", 0.3165, 0.2832, 0.3443], ["O", "2i", 0.3935, 0.2431, 0.1463], ["O", "2i", 0.4363, 0.838, 0.3767], ["O", "2i", 0.3438, 0.6377, 0.7507]], "relaxed_in": "RPBE", "starting_structure": "a calculated one from the Materials Project", "before_relaxation": {"space_group": "P-1", "cell": {"a": 5.971, "b": 6.057, "c": 10.837, "alpha": 77.61, "beta": 82.36, "gamma": 72.98}, "sites": [["Cu", "1a", 0, 0, 0], ["Cu", "1g", 0, 0.5, 0.5], ["H", "2i", 0.0646, 0.2029, 0.7028], ["H", "2i", 0.1204, 0.3038, 0.0991], ["H", "2i", 0.1644, 0.6391, 0.8808], ["H", "2i", 0.2358, 0.7827, 0.5094], ["H", "2i", 0.2543, 0.6005, 0.6419], ["H", "2i", 0.3062, 0.9056, 0.3048], ["H", "2i", 0.3226, 0.1673, 0.6273], ["H", "2i", 0.3368, 0.1042, 0.3695], ["H", "2i", 0.3431, 0.1832, 0.8766], ["H", "2i", 0.4307, 0.8949, 0.8927], ["S", "2i", 0.3771, 0.5081, 0.215], ["O", "2i", 0.0192, 0.7419, 0.9169], ["O", "2i", 0.1484, 0.6884, 0.5745], ["O", "2i", 0.1497, 0.2063, 0.6179], ["O", "2i", 0.2046, 0.7436, 0.1898], ["O", "2i", 0.2965, 0.0344, 0.9039], ["O", "2i", 0.3361, 0.3913, 0.3482], ["O", "2i", 0.3619, 0.3593, 0.1246], ["O", "2i", 0.3739, 0.93, 0.3772], ["O", "2i", 0.3785, 0.4588, 0.8023]]}}, "notes_on_the_results": {"notes": ["Relaxed CuSO₄·5H₂O: space group P-1, 42 atoms in the primitive cell, 11.28 Å³ per atom, 1.75 g/cm³", "Neighbours: Cu1 has 4 O (2 at 1.96 and 2 at 2.00 Å) [CuO₄ square]. Cu2 has 6 O (4 at 2.00 and 2 at 2.73 Å) [CuO₄ square, angles 87 to 93°]. H1, H4, H5, H6 and H8 have 1 O at 0.99 Å, and face 1 O at 1.80 to 1.90 Å (O–H···O 155 to 176°). H2, H3, H7 and H10 have 1 O at 1.00 to 1.03 Å, and face 1 O at 1.57 to 1.74 Å (O–H···O 168 to 177°). H9 has 1 O at 0.97 Å, and faces 1 O at 2.90 Å (O–H···O 123°, beyond van der Waals contact). S has 4 O at 1.49 to 1.53 Å. O1, O2, O3 and O5 have 2 H at 0.97 to 1.03 Å (108 to 110° apart) and 1 Cu at 1.96 to 2.00 Å. O4, O7 and O9 have 1 S at 1.50 to 1.53 Å. O6 has 1 S at 1.49 Å and 1 Cu at 2.73 Å (S–O–Cu 127°). O8 has 2 H at 0.99 Å (106° apart).", "The strongest bonds, judged by their lengths, form separate CuO₄H₈, SO₄ and H₂O groups, and the shortest contact between those is H–O at 1.57 Å. Between atoms other than H it is O–O at 2.59 Å.", "DFT ends in this structure both from the starting structure and from a learned potential's guess.", "Formation energy: −0.922 eV per atom, from fcc Cu (space group Fm-3m), H₂ molecules, orthorhombic S₈ (space group Fddd) and O₂ molecules.", "Magnetism: undecided, since the lowest states are too close to rank with confidence. One has opposed spins and no net moment, and the results here are for another, which is ferromagnetic, with a net moment of 1.00 μB per formula unit (μ₀M = 0.049 T). The moments within atomic spheres, whose radii are about 0.4 of each atom's shortest bond and so grow with it, are Cu1 0.66, Cu2 0.69, O1 0.04, O2 0.03, O3 0.03, O5 0.03 μB.", "No state is clearly lower than this one, of those found from 18 collinear starts. On the structure relaxed from parallel spins, rougher runs with fewer k-points give the states these energies in meV per Cu, by the share of pairs that are opposed: all of Cu1–Cu1 at 6.14 Å, all at 6.47 Å and none of Cu1–Cu2 at 6.91 Å, −0.2; all of Cu1–Cu1 at 6.14 Å, all at 6.47 Å and half of Cu1–Cu2 at 6.91 Å, −0.2; all of Cu1–Cu1 at 6.14 Å, none at 6.47 Å and all of Cu1–Cu2 at 6.91 Å, −0.2; parallel, 0. With the full k-points, and relaxed only where that promised a gain, the best other state lies 0.2 meV per Cu lower. That is within these runs' error, and here parallel spins are shown. The list leaves out further states, from −0.2 up.", "Band gap (RPBE): 0.66 eV, direct, at the zone-boundary point k = (0.5, 0.5, 0). Both edges belong to the minority spin. Here k is in the reciprocal axes of the conventional cell."], "on_the_method": {"caveats": ["Its layers, chains or molecules are all but unbound in this functional, so its volume probably depends on where the relaxation stopped."]}}, "run_times": {"this_calculation": ["The learned potential PET-MAD, first guess at the structure, which DFT may not use (42 atoms): 33 s on 4 vCPUs (AMD EPYC).", "RPBE single point, 26 runs (spin-polarised): from 6 s (42 atoms, 32 k-points) to 50 s (42 atoms, 96 k-points) on 16 vCPUs, summing to 5.4 min.", "RPBE single point (42 atoms, 24 k-points, light settings): 14 s on 4 vCPUs (AMD EPYC).", "RPBE relaxation, 8 runs (spin-polarised): from 9 s (42 atoms, 24 k-points, 2 steps) to 70 s (42 atoms, 96 k-points, 2 steps) on 16 vCPUs, summing to 5.2 min.", "RPBE single point with band energies, 2 runs (42 atoms, 96 k-points, spin-polarised): 49 s (bands at 186 k-points) and 68 s (bands at 61 k-points) on 16 vCPUs.", "Together these used 3.4 vCPU-hours."]}}